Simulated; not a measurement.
{"material": "amorphous Ge₂₉Se₇₁", "family": "infrared chalcogenide glasses", "design": {"base": "Se", "second": "Ge", "second_percent": 29, "third": null, "third_percent": 0, "fourth": null, "fourth_percent": 0}, "nominal_atomic_percent": {"Ge": 29.0, "Se": 71.0}, "method": "One cell of this glass, which learned potentials quenched from the melt and DFT then relaxed. One cell's values scatter about the glass's. The melts were cooled under a load, which was chosen to bring six trial glasses near their measured densities. So fast a quench leaves more disorder than a real glass has, and the composition may really crystallise or unmix. VASP then calculated the cells in r²SCAN+rVV10 at one k-point, without spin. A learned potential proposes how the ions follow a strain or a field, and directions in which it slides are pinned. That can leave one cell's modulus a fifth too high. The moduli are Voigt's averages, an upper bound. Neighbours are counted within 0.4 Å of the sum of their covalent radii but not across four-membered rings, and their means are over the atoms. The mean bond length averages each kind of bond's median. The formation energy is from the elements' crystals and molecules, with no correction. The electrons' responses are plain r²SCAN's. The spectrum is of independent electrons on a finer mesh, with the empty bands raised by HSE06's shift. Tauc's line is fitted where α is 100,000 to 400,000 per cm. The index is at 1550 nm, from that spectrum alone. The index leaves out the defects' absorption, below the Tauc gap or under 0.25 eV in r²SCAN. A nearly gapless cell's index can be a fifth from the others'.", "check_against_measurements": {"summary": "Against measurements on chalcogenide films and glasses, this method's mean error, and its root-mean-square error in a change, were: density 3% low and 4% (32 cases, and 1 with no value); Young's modulus 14% low and 20% (32 cases); index 7% high and 11% (18 cases); dielectric constant κ 4% high and 24% (8 cases, and 2 with no value); Tauc gap 22% low and 29% (27 cases). Over amorphous materials of all sorts, they were 1% high and 2% for 50 bond lengths, and 1% high and 13% for 53 coordination numbers. Between like materials the Tauc gap did no better than predicting no change. There were too few cases to judge dielectric constant κ. No formation energy or thermal conductivity was compared.", "properties": {"density": {"bar": "met", "least_change_taken_as_resolved": "10%"}, "Young's modulus": {"bar": "missed, with an error in a change of 20%, against a bar of 13% and 44% for predicting no change", "least_change_taken_as_resolved": "22%"}, "refractive index": {"bar": "missed, with an error in a change of 11%, against a bar of 3.5% and 22% for predicting no change", "least_change_taken_as_resolved": "13%"}, "mean bond length": {"bar": "missed, with an error in a change of 2.7% among films, against a bar of 2% and 22% for predicting no change", "least_change_taken_as_resolved": "4%"}, "mean coordination number": {"bar": "missed, with an error in a change of 13% (15% among films), against a bar of 10% and 69% for predicting no change", "least_change_taken_as_resolved": "17%"}}, "failed": {"Tauc gap, between like materials": "an error in a change of 29%, against a bar of 9% and 24% for predicting no change"}}, "atoms_in_the_cell": {"Ge": 29, "Se": 71}, "density_g_per_cm3": 3.956, "youngs_modulus_gpa": 12.049, "mean_coordination": 2.58, "mean_bond_length_angstrom": 2.374, "formation_energy_ev_per_atom": -0.187, "bulk_modulus_gpa": 10.878, "shear_modulus_gpa": 4.58, "failures": [], "structure_from_the_learned_potential": {"cubic_cell_side_angstrom": 14.741, "positions_angstrom": {"Ge": [[4.549, 9.021, 1.466], [5.594, 11.534, 8.126], [3.985, 5.597, 4.162], [6.519, 8.142, 7.581], [4.364, 5.389, 7.306], [13.277, 8.251, 8.723], [0.972, 13.33, 4.2], [13.309, 3.506, 2.582], [9.323, 1.155, 7.603], [12.382, 0.821, 9.402], [6.938, 10.827, 14.211], [14.331, 6.235, 12.305], [0.394, 14.129, 7.608], [7.533, 1.162, 2.206], [3.446, 11.46, 13.856], [6.585, 14.295, 5.378], [9.156, 7.89, 5.098], [3.735, 11.966, 10.462], [9.462, 2.302, 10.792], [14.308, 10.776, 3.608], [12.296, 9.055, 5.966], [7.038, 2.481, 13.345], [10.351, 10.114, 14.56], [3.166, 0.833, 5.693], [1.396, 3.237, 3.698], [4.007, 3.217, 12.037], [9.936, 2.895, 2.668], [6.765, 9.312, 4.189], [13.535, 8.653, 0.59]], "Se": [[5.934, 1.675, 0.527], [1.542, 4.061, 14.261], [14.531, 12.704, 2.237], [1.358, 11.172, 5.126], [2.517, 6.176, 5.952], [8.158, 4.012, 9.774], [12.196, 11.003, 4.629], [14.71, 1.05, 9.246], [11.238, 8.146, 0.829], [14.659, 3.89, 12.512], [9.286, 1.855, 13.109], [0.158, 1.756, 2.323], [14.481, 11.957, 8.36], [7.153, 4.835, 13.01], [3.869, 6.813, 2.084], [6.548, 13.928, 3.022], [14.66, 8.623, 2.705], [5.461, 10.699, 2.834], [4.843, 5.281, 12.949], [11.362, 7.182, 4.838], [1.677, 12.973, 13.364], [14.395, 8.167, 6.617], [5.108, 6.874, 9.001], [2.697, 2.131, 13.71], [11.674, 3.004, 4.225], [14.706, 5.127, 3.611], [8.895, 14.353, 5.883], [11.658, 1.205, 7.196], [11.412, 9.588, 8.107], [9.774, 0.805, 1.545], [2.939, 14.494, 3.589], [5.71, 13.154, 9.833], [4.188, 3.277, 8.438], [13.78, 10.471, 13.842], [14.126, 14.511, 5.497], [1.122, 7.036, 10.657], [11.664, 13.423, 10.265], [8.006, 11.101, 12.116], [11.8, 2.693, 10.727], [3.531, 3.651, 2.804], [0.021, 9.082, 10.411], [1.709, 2.667, 5.964], [12.275, 3.959, 0.472], [3.381, 10.728, 8.466], [8.726, 10.237, 5.12], [0.299, 7.06, 14.424], [8.475, 3.385, 7.478], [7.305, 10.035, 8.733], [5.896, 5.154, 5.489], [5.112, 8.791, 5.804], [5.432, 1.542, 5.94], [13.784, 12.478, 10.532], [3.781, 10.15, 11.933], [5.508, 12.244, 5.85], [9.504, 9.333, 12.483], [6.037, 8.618, 14.398], [7.831, 2.974, 3.723], [12.532, 6.058, 9.365], [2.539, 10.128, 0.82], [5.432, 12.656, 14.377], [2.761, 14.138, 7.511], [8.844, 0.265, 9.732], [8.478, 6.888, 7.145], [12.004, 11.807, 14.578], [10.201, 4.753, 1.237], [8.646, 11.121, 1.108], [12.083, 6.606, 11.59], [5.703, 1.655, 11.564], [2.557, 13.837, 11.365], [2.592, 3.618, 10.143], [7.744, 7.348, 3.258]]}}, "structure_relaxed_by_dft": {"cubic_cell_side_angstrom": 14.793, "positions_angstrom": {"Ge": [[4.782, 8.941, 1.369], [5.662, 11.61, 8.011], [4.097, 5.593, 4.136], [6.61, 8.219, 7.536], [4.452, 5.482, 7.265], [13.192, 8.473, 9.004], [1.057, 13.377, 4.402], [13.379, 3.35, 2.579], [9.328, 1.128, 7.554], [12.308, 0.973, 9.474], [7.179, 10.772, 14.217], [14.438, 6.499, 12.554], [0.352, 14.32, 7.756], [7.396, 1.166, 2.017], [3.676, 11.336, 13.795], [6.598, 14.378, 5.324], [9.296, 7.909, 5.108], [3.857, 11.908, 10.393], [9.272, 2.451, 10.68], [14.534, 10.75, 3.785], [12.401, 9.061, 6.102], [6.699, 2.625, 13.328], [10.648, 10.117, 14.596], [3.228, 0.888, 5.865], [1.437, 3.233, 3.786], [3.566, 3.193, 12.037], [9.922, 2.805, 2.456], [6.909, 9.324, 4.133], [13.809, 8.568, 0.821]], "Se": [[5.72, 1.494, 0.379], [0.78, 3.455, 14.079], [0.012, 12.657, 2.396], [1.43, 11.236, 5.401], [2.62, 6.261, 5.874], [7.864, 3.947, 9.486], [12.358, 10.958, 4.686], [14.651, 1.247, 9.328], [11.479, 8.107, 0.822], [14.767, 4.202, 11.957], [9.0, 2.206, 13.01], [0.308, 1.715, 2.336], [14.497, 12.18, 8.575], [6.403, 4.977, 13.311], [4.082, 6.746, 2.011], [6.471, 14.015, 2.971], [0.138, 8.577, 2.946], [5.621, 10.678, 2.717], [4.091, 4.863, 13.691], [11.504, 7.158, 4.959], [1.824, 12.75, 13.32], [14.426, 8.177, 6.966], [5.16, 6.995, 8.954], [2.089, 1.717, 13.216], [11.647, 2.67, 4.054], [14.642, 5.002, 3.759], [8.904, 14.387, 5.815], [11.669, 1.141, 7.21], [11.351, 9.716, 8.135], [9.612, 0.771, 1.271], [3.01, 14.559, 3.783], [5.754, 13.217, 9.749], [4.221, 3.424, 8.443], [14.185, 10.456, 14.216], [14.19, 14.57, 5.593], [1.058, 7.6, 10.98], [11.622, 13.661, 10.407], [8.246, 11.128, 12.142], [11.596, 2.907, 10.679], [3.532, 3.67, 2.804], [14.532, 9.51, 10.69], [1.735, 2.704, 6.055], [12.438, 3.751, 0.411], [3.485, 10.716, 8.368], [8.865, 10.263, 5.083], [0.339, 6.76, 0.021], [8.707, 3.44, 7.346], [7.375, 10.13, 8.675], [5.992, 5.14, 5.476], [5.225, 8.843, 5.727], [5.519, 1.528, 6.129], [13.779, 12.795, 10.723], [4.1, 10.089, 11.848], [5.538, 12.304, 5.741], [9.883, 9.467, 12.427], [6.3, 8.55, 14.371], [7.79, 3.014, 3.469], [12.433, 6.338, 9.831], [2.74, 9.947, 0.657], [5.629, 12.576, 14.373], [2.73, 14.316, 7.725], [8.787, 0.319, 9.705], [8.575, 6.948, 7.168], [12.336, 11.77, 0.013], [10.399, 4.693, 1.116], [8.881, 11.058, 1.078], [12.14, 6.924, 12.085], [5.415, 1.83, 11.489], [2.557, 13.691, 11.292], [2.508, 3.971, 10.013], [7.91, 7.347, 3.244]]}}, "run_times": ["melt and quench on a learned NEP in LAMMPS, and an anneal on PET-MAD-S 1.6, 6 runs (100 atoms): 1,033 to 1,195 s each on 4 vCPUs (AMD EPYC).", "r²SCAN+rVV10 relaxation in VASP, 6 runs (100 atoms): 370 to 1,486 s each on 16 vCPUs (AMD EPYC, Intel Xeon).", "r²SCAN response to a field in VASP, 4 runs (100 atoms): 935 to 3,420 s each on 16 vCPUs (AMD EPYC, Intel Xeon).", "r²SCAN+rVV10 force constants in VASP, 4 runs (100 atoms): 425 to 513 s each on 16 vCPUs (AMD EPYC, Intel Xeon).", "r²SCAN+rVV10 elastic constants in VASP, 6 runs (100 atoms): 825 to 1,074 s each on 16 vCPUs (AMD EPYC, Intel Xeon).", "HSE06 levels in VASP, 4 runs (100 atoms): 151 to 190 s each on 16 vCPUs (Intel Xeon).", "r²SCAN optical spectrum in VASP, 4 runs (100 atoms): 423 to 475 s each on 16 vCPUs (Intel Xeon)."]}